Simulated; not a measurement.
{"formula": "Ba2ScTaSe6", "space_group": "R-3m", "property": "orbital make-up of the electronic states", "method": {"name": "r²SCAN+rVV10, with Löwdin's projections of the states", "program": "our DFT code", "known_error": "In our tests on 61 crystals, our DFT code and VASP agreed within 0.05 eV on a centre and 1 point on a share nine times in ten, but another choice of orbitals often changes a share by 10 to 60% of itself, and typically moves a centre by 0.1 eV, or by 0.3 for an early metal's d and 0.7 for a metal's p."}, "notes": ["Our DFT code projects the states on free atoms' orbitals, made orthogonal by Löwdin's method, and our own script averages over energy, so counts and shares are approximate.", "A shell's centre is the mean energy of the middle 80% of its filled states, over all its element's atoms, and its marks are the means around their 10% and 90% points. Its count includes its share of the bonds, so a formally empty shell has one too.", "Energies are from the Fermi level, and states are counted down to −17 eV. A shell may have gaps between its marks, so its centre is a mean and needn't be a level. Weight in a distant band can pull a mark far out, and the centre too.", "Densities of states are of both spins, and are converged to about 5%, except beside narrow peaks and in dips. Those at the Fermi level are averaged over about 0.1 eV, so beside a steep edge they take in its tail.", "The rest of the states lies in shells that aren't named, such as most elements' outer s, or in no orbital, as between the atoms. Most metals' empty p shells aren't projected on, so their neighbours' counts and shares take in part of that weight.", "The empty d shell of Ba is projected on for the shares, and not for the counts.", "The d shells of Ba and Sc are wide enough to take in part of the neighbours' states, so their weight in the filled states and at the Fermi level can be too high.", "These states are calculated without spin–orbit coupling, which would split Ba 5p, Se 4p and Ta 5d."], "caution": "The crystal's structure or ground state is in some doubt; see the notes after the results.", "structure": {"cell": {"a": 7.196, "c": 36.665}, "sites": [["Ba", "6c", 0, 0, 0.126], ["Ba", "6c", 0, 0, 0.2947], ["Sc", "6c", 0, 0, 0.4147], ["Ta", "3a", 0, 0, 0], ["Ta", "3b", 0, 0, 0.5], ["Se", "18h", 0.1641, 0.8359, 0.0403], ["Se", "18h", 0.164, 0.836, 0.2074]], "relaxed_in": "r²SCAN+rVV10", "starting_structure": "a calculated one from the Alexandria database"}, "values": {"filled_shells": {"Ba 5p": {"electrons_per_atom": 6.0, "centre_eV": -13.55, "lower_mark_eV": -13.9, "upper_mark_eV": -12.8}, "Sc 3d": {"electrons_per_atom": 1.8, "centre_eV": null, "lower_mark_eV": null, "upper_mark_eV": -1.2}, "Ta 5d": {"electrons_per_atom": 3.6, "centre_eV": null, "lower_mark_eV": null, "upper_mark_eV": -2.0}, "Se 4p": {"electrons_per_atom": 4.9, "centre_eV": -2.61, "lower_mark_eV": -4.5, "upper_mark_eV": -0.8}}, "states_at_the_fermi_level_per_eV_per_atom": 0.018, "mean_states_per_eV_per_atom_in_ranges_from_the_fermi_level": {"−1.5 to 0 eV": 0.59, "−0.3 to 0 eV": 0.091, "0 to 0.3 eV": 0.022, "0 to 1.5 eV": 0.3}, "shares_at_the_fermi_level_percent": {"Se 4p": 74, "Ta 5d": 14, "Sc 3d": 8, "Ba 5d": 2, "the rest": 2}, "states_at_the_fermi_level_per_eV_per_atom_of_its_element": {"Ba 5d": 0.002, "Sc 3d": 0.014, "Ta 5d": 0.026, "Se 4p": 0.022}}, "ground_state": {"method": "r²SCAN+rVV10", "program": "our DFT code", "energy_above_hull_meV_per_atom": 64, "magnetic_order": "none"}, "notes_on_the_results": {"notes": ["Part of Sc 3d lies far down, among the s bands, which pull its lower mark down to −9.4 eV, and can pull its centre too, which comes out at −3.12 eV, so neither is given as a value.", "Part of Ta 5d lies far down, among the s bands, which pull its lower mark down to −9.7 eV, and can pull its centre too, which comes out at −3.96 eV, so neither is given as a value.", "Within 1.5 eV of the Fermi level the density of states, per eV and atom and averaged over about 0.1 eV, is highest (0.92) at −0.85 eV. It stays above half of that from −2.73 to −0.48 eV, which reaches beyond those 1.5 eV. Within 1.5 eV of the Fermi level it is lowest (0.013) at +0.05 eV.", "The remaining notes are on the crystal's structure and ground state.", "The ground state's bands, in r²SCAN+rVV10, touch or overlap only slightly, and that functional can close a real gap."]}, "run_times": {"this_property": ["Our DFT code, r²SCAN+rVV10 single point with density of states, 2 runs (20 atoms, 6×6×6 k-mesh, 11×11×11 k-mesh for the density of states): 80 s to 2.1 min each on 16 vCPUs (AMD EPYC).", "Of these, the runs added for the analysis of the shells (methods run: r²SCAN+rVV10) used 21 vCPU-minutes.", "Of these, the runs added for the analysis of the Fermi level (methods run: r²SCAN+rVV10) used 34 vCPU-minutes.", "A calculation may also rest on runs that weren't added for it."]}}